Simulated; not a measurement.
{"formula": "Sc4Co2Ga5", "space_group": "P2/m", "property": "Bader charges", "method": {"name": "r²SCAN, with Bader's analysis of the density", "program": "our DFT code", "known_error": "In our tests on over 100 crystals, our DFT code's and VASP's mean charges of an element differed by 0.01 e in the median, and by about 0.3 e at most, in perchlorates, where our DFT code's match a calculation with all the electrons."}, "notes": ["Sites are numbered by element in the order of the structure's list, and are given only where an element's atoms differ by 0.05 e or more.", "A Bader charge is not an oxidation state: in a salt it's usually smaller, and in an alloy it also counts how the atoms share the space.", "Our own script averages the atoms' charges, and gives any maximum of the density on a bond between two like atoms of a non-metal or metalloid to those atoms.", "Electrons between the atoms, as in an electride, count as an atom's unless the density has a maximum there.", "The remaining notes are on the crystal's structure and ground state.", "r²SCAN puts the magnetic metals Cr, Fe and Co too low in energy beside many of their compounds, so one that has been made can seem unstable, most of all where that element is among its competing phases.", "r²SCAN can give a metal moments that are too large, or that the real one lacks, and can choose the wrong order."], "caution": "The crystal's structure or ground state is in some doubt; see the notes after the results.", "structure": {"cell": {"a": 6.8, "b": 3.207, "c": 8.71, "beta": 94.71}, "sites": [["Sc", "2m", 0.2529, 0, 0.5552], ["Sc", "2m", 0.335, 0, 0.1384], ["Co", "2n", 0.4386, 0.5, 0.3688], ["Ga", "1b", 0, 0.5, 0], ["Ga", "2n", 0.0602, 0.5, 0.3053], ["Ga", "2n", 0.3144, 0.5, 0.8408]], "relaxed_in": "r²SCAN", "starting_structure": "a calculated one from the Alexandria database"}, "values": {"mean_charges_e": {"Sc": 1.47, "Co": -1.1, "Ga": -0.74}, "charges_of_unlike_sites_e": {"Ga1": -0.58, "Ga2": -0.79, "Ga3": -0.76}, "mean_basin_volumes_Å3": {"Sc": 11.3, "Co": 17.4, "Ga": 21.8}}, "ground_state": {"method": "r²SCAN", "program": "our DFT code", "energy_above_hull_meV_per_atom": 114, "magnetic_order": "ferromagnetic", "kind_of_order_is_decided_in_this_method": false}, "notes_on_the_results": {"notes": ["The remaining notes are on the crystal's structure and ground state.", "The magnetic order is undecided, since the lowest states are too close to rank with confidence."]}, "run_times": {"this_property": ["Our DFT code, r²SCAN single point with Bader charges (11 atoms, 480 k-points, spin-polarised): 39 s on 16 vCPUs (AMD EPYC)."]}}